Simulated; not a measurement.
{"series": "The electrons' wind on atoms that jump 2.53 Å into a vacancy of Cu", "what_changes": "the jumping element", "about": "These values are gathered from the members' own records, and the series may have further members that aren't given here. A pair of members is compared in the methods that have both. The methods disagree on it if two put it in opposite orders, each by more than any stated margin, and it's otherwise too close to tell if one is within that margin. Signs are counted likewise. A percentage is null where the mean size is within the margin. Agreement between methods doesn't show that they're right.", "quantities": [{"quantity": "the wind's coefficient K, in µΩ·cm, for a current along the jump", "methods_and_checks": ["By our own script, with one relaxation time, on Hamiltonians from plane-wave PAW DFT, for a named jump into a vacancy in the bulk. K is the current's work over the whole jump, divided by the jump's length, the charge e and the current density. It's negative where the atom is pushed along the electrons' flow, towards the anode, and K over the metal's resistivity is the wind's part of this jump's effective charge Z*. The field's direct force isn't in it. An element's measured Z* combines all the jumps that carry it through the crystal, and a solute's also has the flow of vacancies around it. This method missed its lab check. Against 14 firmly measured effective charges times resistivities, nearly all in noble or simple metals, the main method had the wrong sign in 1 (sodium, whose cold cell distorted), and erred by a factor of 1.7 on average, with a wrong sign counted as tenfold. Against 14 less certain ones it had the wrong sign in 4, and the factor was 3.3. In transition metals its sign was wrong in 3 of 4. Most measurements include the direct force, and laboratories differ severalfold. We found none for Ru, Mo, Rh, Ir, W or a compound."], "members": [{"member": "Mg", "r²SCAN": -9.0, "PBEsol": -5.0, "RPBE": -8.0, "LAK": -18.0}, {"member": "Al", "r²SCAN": -116.0, "PBEsol": -100.0, "RPBE": -125.0, "LAK": -154.0}, {"member": "Si", "r²SCAN": -321.0, "PBEsol": -293.0, "RPBE": -346.0, "LAK": -376.0}, {"member": "Ti", "r²SCAN": -320.0, "PBEsol": -328.0, "RPBE": -348.0, "LAK": -323.0}, {"member": "V", "note": "The band itself, on fewer k-points, had its top at 0.67 eV. In r²SCAN the atom's d shell abruptly changes its filling, so K is rough. The straight line between two Hamiltonians is an assumption, and these runs can't say whether a real atom has such states. The functionals differ widely here. A magnetic defect's scattering depends on how near each puts its spin-split levels to the Fermi level, so the first one's value is no surer than the others'. The search found moments, which the wind's runs have, but the path was relaxed without them.", "r²SCAN": -394.0, "PBEsol": -555.0, "RPBE": -534.0}, {"member": "Cr", "r²SCAN": -130.0, "PBEsol": -175.0, "RPBE": -146.0}, {"member": "Mn", "note": "The functionals differ widely here. A magnetic defect's scattering depends on how near each puts its spin-split levels to the Fermi level, so the first one's value is no surer than the others'.", "r²SCAN": -40.0, "PBEsol": -78.0, "RPBE": -60.0}, {"member": "Fe", "note": "In r²SCAN the atom's d shell abruptly changes its filling, so K is rough. The straight line between two Hamiltonians is an assumption, and these runs can't say whether a real atom has such states. In r²SCAN an image's electronic state has less symmetry than its atoms. We kept to one of that state's equivalent copies, which share their K along the jump. The functionals differ widely here. A magnetic defect's scattering depends on how near each puts its spin-split levels to the Fermi level, so the first one's value is no surer than the others'.", "r²SCAN": -193.0, "PBEsol": -332.0, "RPBE": -297.0}, {"member": "Co", "r²SCAN": -122.0, "PBEsol": -461.0, "RPBE": -256.0}, {"member": "Ni", "r²SCAN": -162.0, "PBEsol": -157.0, "RPBE": -164.0, "LAK": -172.0}, {"member": "Cu", "r²SCAN": -54.0, "PBEsol": -52.0, "RPBE": -54.0, "LAK": -59.0}, {"member": "Zn", "r²SCAN": -70.0, "PBEsol": -63.0, "RPBE": -75.0, "LAK": -85.0}, {"member": "Ga", "r²SCAN": -166.0, "PBEsol": -151.0, "RPBE": -181.0, "LAK": -198.0}, {"member": "Ge", "r²SCAN": -315.0, "PBEsol": -293.0, "RPBE": -341.0, "LAK": -360.0}, {"member": "Zr", "note": "Even the cell's outer half moves by 0.07 Å (rms), so the strain fills the cell. ", "r²SCAN": -235.0, "PBEsol": -240.0, "RPBE": -252.0, "LAK": -243.0}, {"member": "Nb", "note": "Even the cell's outer half moves by 0.06 Å (rms), so the strain fills the cell. ", "r²SCAN": -661.0, "PBEsol": -664.0, "RPBE": -715.0, "LAK": -688.0}, {"member": "Mo", "note": "The search found moments, which the wind's runs have, but the path was relaxed without them.", "r²SCAN": -629.0, "PBEsol": -989.0, "RPBE": -776.0}, {"member": "Ru", "note": "The search found moments, which the wind's runs have, but the path was relaxed without them.", "r²SCAN": -610.0, "PBEsol": -713.0, "RPBE": -731.0}, {"member": "Rh", "r²SCAN": -347.0, "PBEsol": -353.0, "RPBE": -356.0, "LAK": -342.0}, {"member": "Pd", "r²SCAN": -120.0, "PBEsol": -126.0, "RPBE": -119.0, "LAK": -108.0}, {"member": "Ag", "r²SCAN": -44.0, "PBEsol": -46.0, "RPBE": -42.0, "LAK": -37.0}, {"member": "In", "r²SCAN": -104.0, "PBEsol": -96.0, "RPBE": -113.0, "LAK": -121.0}, {"member": "Sb", "r²SCAN": -340.0, "PBEsol": -315.0, "RPBE": -361.0, "LAK": -386.0}, {"member": "Hf", "note": "Even the cell's outer half moves by 0.07 Å (rms), so the strain fills the cell. ", "r²SCAN": -199.0, "PBEsol": -205.0, "RPBE": -209.0, "LAK": -190.0}, {"member": "Ta", "note": "Even the cell's outer half moves by 0.06 Å (rms), so the strain fills the cell. ", "r²SCAN": -574.0, "PBEsol": -579.0, "RPBE": -618.0, "LAK": -570.0}, {"member": "W", "r²SCAN": -947.0, "PBEsol": -951.0, "RPBE": -1023.0, "LAK": -952.0}, {"member": "Re", "note": "The search found moments, which the wind's runs have, but the path was relaxed without them.", "r²SCAN": -831.0, "PBEsol": -1065.0, "RPBE": -983.0}, {"member": "Ir", "r²SCAN": -491.0, "PBEsol": -490.0, "RPBE": -503.0, "LAK": -513.0}, {"member": "Pt", "r²SCAN": -216.0, "PBEsol": -217.0, "RPBE": -214.0, "LAK": -220.0}], "agreement": {"margin": 20.0, "all methods": {"on_each_member's_sign": {"agree": 28, "disagree": 0, "too_close_to_tell": 1}, "on_each_pair's_order": {"agree": 347, "disagree": 26, "too_close_to_tell": 33}}, "PBEsol against r²SCAN": {"on_each_member's_sign": {"agree": 28, "disagree": 0, "too_close_to_tell": 1}, "on_each_pair's_order": {"agree": 355, "disagree": 21, "too_close_to_tell": 30}, "mean_difference": -45.9, "mean_absolute_difference_as_percent_of_the_mean_size": 18.2, "mean_absolute_difference_in_changes_between_members_as_percent_of_their_mean_size": 33.5}, "RPBE against r²SCAN": {"on_each_member's_sign": {"agree": 28, "disagree": 0, "too_close_to_tell": 1}, "on_each_pair's_order": {"agree": 366, "disagree": 8, "too_close_to_tell": 32}, "mean_difference": -41.0, "mean_absolute_difference_as_percent_of_the_mean_size": 13.7, "mean_absolute_difference_in_changes_between_members_as_percent_of_their_mean_size": 19.3}, "LAK against r²SCAN": {"on_each_member's_sign": {"agree": 20, "disagree": 0, "too_close_to_tell": 1}, "on_each_pair's_order": {"agree": 189, "disagree": 1, "too_close_to_tell": 20}, "mean_difference": -14.5, "mean_absolute_difference_as_percent_of_the_mean_size": 6.5, "mean_absolute_difference_in_changes_between_members_as_percent_of_their_mean_size": 9.0}}}]}